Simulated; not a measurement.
{"formula": "AgMnPuO6", "space_group": "P-31c", "property": "refractive index and optical absorption", "method": {"name": "r²SCAN by independent particles, moved to HSE06's gap, without excitons, local fields, phonons or spin–orbit coupling", "program": "dft", "known_error": "In our test on PbTe, whose gap spin–orbit coupling nearly closes, this method falsely made it a solar cell of 28% efficiency."}, "notes": ["Spin–orbit coupling, which is left out, splits a partly filled f shell, and may change the gap and this spectrum markedly.", "HSE06 can hold up moments and open a false gap in a compound that is really a metal, as many with one d electron or a mixed valence are.", "The onsets share the error of HSE06's gap. We have no test on such magnets, and in our tests on four magnetic dioxides of actinides HSE06 missed the measured gap by 0.3 eV on average.", "The remaining notes are on the crystal's structure and ground state.", "A partly filled 5f shell has several states in r²SCAN, and a calculation can end in one that is up to 0.1 eV per atom above the lowest, with another gap and another ranking of the magnetic orders.", "r²SCAN puts the filled 5f levels of plutonium too high and the empty ones too low, so the real gap may be much wider than r²SCAN's, as it was by 1.5 to 2 eV in our tests of three dioxides.", "With spin–orbit coupling a gap in r²SCAN is usually too narrow, so it needn't be nearer the real one than the gap without.", "r²SCAN can choose the wrong magnetic order, or give one to a crystal that really has none."], "caution": "Some of these results are doubtful; see the notes after them.", "values": {"refractive_index_at_long_wavelengths": 3.01, "electronic_permittivity": 9.06, "refractive_index_at_589_nm": 2.94, "refractive_index_at_589_nm_by_polarisation": {"across c": 3.13, "along c": 2.53}, "birefringence_at_long_wavelengths": 0.32, "birefringence_at_589_nm": 0.601, "abbe_number": null, "onset_of_direct_absorption_at_1_per_μm_eV": 1.23, "onset_above_band_gap_eV": 0.02, "onset_of_direct_absorption_at_10_per_μm_eV": 1.58, "direct_absorption_at_589_nm_per_μm": 21, "efficiency_of_an_ideal_solar_cell_0.5_μm_thick_by_direct_absorption_percent": 32.0}, "structure": {"cell": {"a": 5.194, "c": 9.823}, "sites": [["Ag", "2b", 0, 0, 0], ["Mn", "2c", "1/3", "2/3", 0.25], ["Pu", "2d", "2/3", "1/3", 0.25], ["O", "12i", 0.0167, 0.3726, 0.1442]], "relaxed_in": "r²SCAN", "starting_structure": "a calculated one from the Alexandria database"}, "ground_state": {"method": "r²SCAN", "program": "dft", "energy_above_hull_meV_per_atom": 96, "magnetic_order": "ferromagnetic"}, "notes_on_the_results": {"notes": ["Spin–orbit coupling takes much of r²SCAN's gap, so this spectrum, which lacks it, may be far from the real one.", "Every transition is moved up by 0.89 eV, which makes the least direct gap 1.23 eV, as in HSE06. The band gap in HSE06 is 1.21 eV, and without phonons nothing is absorbed between the two.", "The transition across r²SCAN's least direct gap, at Γ, is weak: its Kane energy 2|p|²/m is 0.05 eV, as a mean over polarisations (0.06 across c and 0.03 along c). Several states lie at each end, and the Kane energy is summed over those at one end. The first transition at that point whose mean Kane energy is 1 eV or more lies 2.98 eV higher.", "The polarisations' onsets lie close together: their spread, from where one reaches 1 per μm to where all do, is 0.04 eV.", "Up to 8 eV, the mean ε₂, smoothed by 0.1 eV, has peaks of 6.5 at 2.0 eV, 7.4 at 2.7 eV, 7.8 at 4.3 eV and 6.3 at 5.5 eV.", "Light of 589 nm lies above the direct gap, so the index there is the real part of a complex one, which we haven't tested and which can change fast with the wavelength. The mean index doesn't rise from 656 nm to 486, where it is 3.45 and 3.08, so it has no Abbe number.", "Sunlight (AM1.5G) offers 39.5 mA/cm² above the band gap of 1.21 eV, of which a film 500 nm thick on a mirror, with no reflection at its front, absorbs 38.0. With only the radiative loss of a perfect absorber with that gap, a film's efficiency would be 32.0%. That is as uncertain as the absorption near the edge.", "The shift exceeds the gap that it corrects, so the strength of the absorption near the edge is uncertain. Where that absorption is strong, the index is uncertain too, even at long wavelengths. In a magnet one shift for all transitions is crude, and those within an ion's own shell, which colour many such crystals, are missing. With Pu, spin–orbit coupling could lower the edge by anything from almost nothing to about 1.2 eV, and no value from this spectrum is corrected for that. If p, d or f levels of Pu form a band edge, spin–orbit coupling mixes them, which can brighten a weak or forbidden transition, though not one that parity forbids. r²SCAN misplaces the f levels of Pu, so the transitions from or to them are unreliable.", "The remaining notes are on the crystal's structure and ground state.", "The ground state's moments on plutonium are the spins alone, without the orbital moments that spin–orbit coupling brings. The real moments on plutonium, and their order, may be quite different, or they may vanish."]}, "run_times": {"this_property": ["HSE06 single point with band energies, 2 runs (18 atoms, 48 k-points, bands at 3 k-points, spin-polarised): 2.1 to 7.9 min each on 16 vCPUs.", "PBEsol+U single point, 2 runs (18 atoms, 12 k-points, spin-polarised): 23 to 28 s each on 4 vCPUs (Intel Xeon).", "PBEsol+U search for the lowest filling of the orbitals (18 atoms, 12 k-points, spin-polarised, light settings): 5.3 min on 4 vCPUs (Intel Xeon).", "r²SCAN single point with independent-particle optics, 2 runs (18 atoms, 196 k-points, spin-polarised): 50 s (1 k-point for the optics, 55 empty bands) and 9.4 min (86 empty bands, k·p interpolation between the k-points) on 16 vCPUs (Intel Xeon).", "Together these used 5.8 vCPU-hours."]}}